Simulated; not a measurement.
{"material": "amorphous SiO₂/largely crystalline HfO₂ with an oxide layer of 75% Gd and 25% Ge", "family": "dipole layers between amorphous silica and largely crystalline hafnia", "design": {"dopant": "Ge", "codopant": "Gd", "share": 75}, "added_cations_1e14_per_cm2": {"Gd": 5.44, "Ge": 1.81}, "method": "Learned potentials made this structure. NEP89 quenched the two films, and PET-MAD relaxed them, and then, with every mass set to 25 u, melted the middle of the stack at 5000 K, held it at 3200 K for 4.5 ps, cooled it to 1400 K in 9 ps and then to 100 K, and relaxed it. r²SCAN in VASP at 420 eV (PAW, Γ point, dipole correction) then relaxed it for up to 12 steps, towards 0.12 eV/Å. Atoms tagged 0 stayed where the potentials put them, and those tagged 2 moved as one body. A threshold shift is the vacuum step of a blank, which is the same stack with a layer of HfO₂, less this stack's. The learned potential is poor for open 4f shells, so it melted Y in place of Gd, and only the DFT relaxation tells the two apart. There Gd is trivalent, with its 4f electrons held in the core, so their levels are left out of the gap. Our DFT code has no PAW file of Eu, Gd or Yb with 4f in the core, so VASP calculated these cells. The undoped ones are our DFT code's.", "check_against_measurements": "This method missed its check: for six elements, differences between mean shifts were 0.32 V off, where 0.25 was allowed and predicting no change gives 0.44. That supports a large change's direction, and not its size. The other quantities are unchecked. Measured with Gd alone, in other stacks: about −0.35 V from a cap of unknown dose, though +0.11 V without the gate's silicon overlayer (Caraveo-Frescas et al., Applied Physics Letters, 2012). No measured shift was compared for Ge.", "limits": "There is no silicon channel, gate metal or fixed charge, and the layer was put at the interface by hand. The potentials have no explicit long-range electrostatics. PET-MAD's energies favour large dipoles more than r²SCAN's do, so it probably exaggerates differences between layers. The slab's free faces can set its gap. The melt's height is fixed by an assumed volume for each oxide, which the added thickness mostly repeats.", "note": "This is one small glass. Its step scatters from glass to glass by 0.6 to 1.2 V, depending on the layer, so only the mean of many is a prediction. A state's shares are of its weight inside VASP's PAW spheres, and another division would give other shares.", "zero_of_the_shifts": "The blank only adds HfO₂ to HfO₂, which should shift nothing, yet its vacuum step lies 0.26 ± 0.05 V from that of the stack with no layer, for an unknown cause. So the zero of these shifts is unsure by about that much, and those from the blank were mostly more negative than the measured ones.", "threshold_shift_of_all_cells_V": {"mean": -0.382, "standard_error": 0.074, "cells": 127, "mean_from_the_stack_with_no_layer": -0.122}, "r2SCAN": {"vacuum_step_hafnia_less_silica_eV": 0.097, "slab_gap_eV": 4.22, "highest_filled_state_shares": {"Si": 0.0, "O": 0.94, "Hf": 0.01, "Ge": 0.0, "Gd": 0.04}, "lowest_empty_state_shares": {"Si": 0.17, "O": 0.48, "Hf": 0.13, "Ge": 0.06, "Gd": 0.17}, "threshold_shift_V": -1.702, "largest_force_left_eV_per_angstrom": 0.226, "dopants": {"Gd": {"effective_coordination_number": 5.2, "oxygen_bond_angstrom": 2.279, "share_of_its_oxygens_on_Si": 0.43, "share_of_its_oxygens_on_Hf": 0.52}, "Ge": {"effective_coordination_number": 4.39, "oxygen_bond_angstrom": 1.794, "share_of_its_oxygens_on_Si": 0.22, "share_of_its_oxygens_on_Hf": 0.78}}, "Si_O_Si_bridges": 42, "oxygens_on_one_Si": 12, "O_O_bonds": 0}, "structure_from_the_learned_potentials": {"cell_angstrom": [10.5, 10.5, 29.0], "elements": "Si Si O O Si O O Si O Si Si Si O O O O Si Si O O O O Si O O O O O Si O Si O O O O O Si O Si O Si O O O O O O O O O Si O Si Si Si Si O Si O O O O O Si Si O O O O O O Si O Hf O Hf O O O O O O O O O Hf O Hf Hf O O O O O O Hf Hf O Hf Hf O O O O O O Hf Hf O Hf Hf Hf O O Hf O Hf O O Hf O Hf O O Hf Hf O Hf O O O O O O Hf O O O O Hf O Hf O O Ge Gd O O O O O O Ge O Gd O O O Gd O Gd Gd Gd O O", "tags": "011000010001101000101101010110100101011010111000000101110001111011010101222121111121211212211212111121122221112122212222222212112221112211221111111111111111111111111", "positions_angstrom": [[4.136, 7.156, 6.382], [4.323, 0.246, 12.637], [7.559, 2.578, 11.086], [8.192, 3.64, 8.7], [0.783, 10.255, 6.034], [3.46, 0.611, 9.066], [5.888, 6.121, 8.6], [4.19, 7.603, 12.097], [10.328, 5.417, 7.978], [1.398, 2.364, 6.527], [1.23, 7.497, 5.953], [8.572, 9.221, 13.628], [1.62, 1.719, 17.327], [1.045, 3.868, 6.103], [2.528, 2.78, 9.983], [9.166, 0.664, 8.899], [3.33, 0.616, 7.458], [4.938, 7.411, 8.997], [9.585, 8.289, 14.439], [4.761, 0.127, 6.919], [5.963, 3.428, 13.048], [9.975, 6.753, 12.26], [5.347, 4.935, 7.578], [2.981, 0.89, 11.814], [4.253, 4.158, 8.487], [7.011, 9.07, 14.155], [7.31, 9.97, 7.134], [1.365, 6.273, 9.876], [9.838, 8.141, 11.361], [4.71, 5.647, 6.262], [8.615, 3.445, 10.236], [0.608, 2.029, 7.908], [0.932, 1.259, 5.398], [1.046, 0.646, 10.155], [3.703, 7.352, 7.94], [3.371, 4.943, 10.934], [5.804, 9.42, 7.203], [5.079, 2.985, 10.588], [9.796, 5.131, 12.275], [8.168, 1.87, 6.753], [10.471, 1.502, 9.292], [9.794, 10.191, 6.63], [1.198, 4.098, 16.402], [5.659, 0.951, 12.037], [2.637, 6.944, 12.228], [0.265, 6.257, 5.509], [1.03, 7.616, 7.582], [5.348, 8.243, 6.135], [2.071, 10.156, 7.052], [5.714, 8.797, 8.706], [7.937, 3.423, 7.126], [10.034, 2.664, 10.302], [8.584, 0.428, 7.377], [2.57, 1.196, 10.266], [3.827, 3.748, 9.972], [2.006, 5.732, 11.253], [6.418, 3.913, 6.95], [10.377, 4.962, 6.416], [2.784, 7.264, 5.525], [4.607, 7.314, 10.561], [0.596, 8.98, 11.944], [8.946, 4.867, 10.904], [1.745, 5.932, 18.2], [0.256, 6.779, 8.747], [6.087, 2.492, 11.742], [8.511, 8.855, 11.974], [2.973, 2.084, 6.829], [9.803, 7.717, 9.732], [0.846, 8.879, 5.182], [0.942, 4.821, 12.116], [8.918, 4.305, 6.171], [1.699, 2.606, 15.93], [3.52, 0.35, 23.754], [10.139, 7.347, 22.29], [6.006, 2.098, 21.99], [8.377, 5.573, 19.729], [6.003, 5.597, 21.997], [2.12, 0.488, 19.761], [5.527, 4.305, 15.879], [7.315, 3.79, 19.899], [2.021, 7.518, 19.965], [9.963, 0.361, 20.002], [0.754, 9.096, 21.998], [0.704, 1.915, 14.846], [0.752, 5.598, 22.003], [7.1, 4.319, 14.441], [9.039, 4.436, 13.493], [2.226, 2.098, 23.382], [5.924, 7.332, 18.391], [8.768, 3.846, 23.759], [8.729, 2.103, 21.794], [6.996, 5.58, 18.133], [10.267, 8.625, 18.351], [3.482, 2.105, 21.798], [4.595, 8.938, 18.29], [10.139, 3.847, 22.287], [3.286, 2.153, 19.626], [6.871, 2.058, 18.114], [0.448, 4.088, 18.333], [5.958, 0.172, 18.399], [6.004, 9.096, 21.995], [2.162, 9.339, 17.789], [9.816, 5.785, 18.273], [3.48, 9.095, 21.801], [3.517, 3.847, 23.756], [8.726, 5.596, 21.802], [2.225, 5.596, 23.387], [3.184, 9.212, 19.647], [7.38, 6.264, 14.683], [8.568, 9.087, 19.602], [2.225, 9.096, 23.385], [0.623, 0.095, 18.242], [8.768, 0.35, 23.749], [8.766, 7.347, 23.76], [7.474, 9.096, 23.383], [7.366, 7.366, 19.912], [10.142, 0.348, 22.282], [6.327, 3.846, 23.808], [3.477, 5.596, 21.8], [7.476, 2.098, 23.379], [3.516, 7.346, 23.755], [4.892, 0.348, 22.284], [6.329, 0.349, 23.808], [1.077, 3.846, 23.814], [3.211, 5.678, 19.713], [7.474, 5.596, 23.385], [9.554, 2.71, 17.898], [8.482, 2.105, 19.561], [1.079, 0.348, 23.808], [1.076, 7.349, 23.818], [6.326, 7.348, 23.811], [3.143, 3.001, 15.337], [7.472, 0.306, 19.87], [4.657, 0.41, 20.031], [4.888, 3.847, 22.283], [8.728, 9.093, 21.8], [4.619, 3.905, 20.128], [9.863, 7.209, 20.264], [0.754, 2.099, 21.995], [4.889, 7.345, 22.284], [7.139, 9.008, 18.096], [5.859, 3.868, 18.407], [5.342, 7.63, 16.118], [9.865, 3.881, 20.159], [0.556, 7.142, 18.884], [3.531, 9.151, 16.032], [4.419, 5.594, 18.099], [4.163, 9.199, 12.231], [5.181, 0.205, 16.578], [4.637, 7.221, 20.12], [7.396, 2.567, 15.28], [2.082, 3.788, 19.552], [6.256, 7.545, 14.624], [9.425, 0.163, 17.264], [5.116, 2.046, 15.558], [5.112, 7.031, 13.287], [2.618, 7.048, 15.404], [9.169, 0.252, 13.796], [0.883, 0.344, 13.206], [4.331, 2.494, 17.964], [3.378, 5.225, 16.158], [9.164, 1.52, 15.745], [1.057, 7.64, 13.999], [1.838, 9.562, 14.512], [4.171, 0.51, 14.181]]}, "structure_after_r2SCAN": {"cell_angstrom": [10.5, 10.5, 29.0], "elements": "Si Si O O Si O O Si O Si Si Si O O O O Si Si O O O O Si O O O O O Si O Si O O O O O Si O Si O Si O O O O O O O O O Si O Si Si Si Si O Si O O O O O Si Si O O O O O O Si O Hf O Hf O O O O O O O O O Hf O Hf Hf O O O O O O Hf Hf O Hf Hf O O O O O O Hf Hf O Hf Hf Hf O O Hf O Hf O O Hf O Hf O O Hf Hf O Hf O O O O O O Hf O O O O Hf O Hf O O Ge Gd O O O O O O Ge O Gd O O O Gd O Gd Gd Gd O O", "tags": "011000010001101000101101010110100101011010111000000101110001111011010101222121111121211212211212111121122221112122212222222212112221112211221111111111111111111111111", "positions_angstrom": [[4.136, 7.156, 6.382], [4.291, 0.289, 12.594], [7.531, 2.61, 11.06], [8.192, 3.64, 8.7], [0.783, 10.255, 6.034], [3.46, 0.611, 9.066], [5.888, 6.121, 8.6], [4.138, 7.639, 12.063], [10.328, 5.417, 7.978], [1.398, 2.364, 6.527], [1.23, 7.497, 5.953], [8.454, 9.412, 13.418], [1.49, 1.844, 16.676], [1.045, 3.868, 6.103], [2.48, 2.823, 9.913], [9.166, 0.664, 8.899], [3.33, 0.616, 7.458], [4.938, 7.411, 8.997], [9.425, 8.532, 14.328], [4.761, 0.127, 6.919], [5.904, 3.605, 12.915], [9.907, 6.812, 12.215], [5.347, 4.935, 7.578], [3.012, 0.956, 11.735], [4.253, 4.158, 8.487], [6.872, 9.229, 13.864], [7.31, 9.97, 7.134], [1.375, 6.3, 9.852], [9.771, 8.167, 11.269], [4.71, 5.647, 6.262], [8.606, 3.472, 10.238], [0.608, 2.029, 7.908], [0.932, 1.259, 5.398], [1.044, 0.679, 10.151], [3.703, 7.352, 7.94], [3.362, 4.958, 10.93], [5.804, 9.42, 7.203], [5.022, 2.932, 10.54], [9.8, 5.191, 12.24], [8.168, 1.87, 6.753], [10.456, 1.521, 9.289], [9.794, 10.191, 6.63], [1.286, 4.357, 15.986], [5.658, 1.021, 12.097], [2.596, 7.002, 12.18], [0.265, 6.257, 5.509], [1.03, 7.616, 7.582], [5.348, 8.243, 6.135], [2.071, 10.156, 7.052], [5.714, 8.797, 8.706], [7.937, 3.423, 7.126], [10.018, 2.67, 10.311], [8.584, 0.428, 7.377], [2.568, 1.247, 10.219], [3.8, 3.766, 9.963], [2.004, 5.773, 11.236], [6.418, 3.913, 6.95], [10.377, 4.962, 6.416], [2.784, 7.264, 5.525], [4.566, 7.337, 10.536], [0.539, 9.009, 11.792], [8.942, 4.901, 10.874], [1.875, 6.193, 17.774], [0.256, 6.779, 8.747], [6.056, 2.548, 11.711], [8.44, 8.93, 11.791], [2.973, 2.084, 6.829], [9.747, 7.692, 9.662], [0.846, 8.879, 5.182], [0.928, 4.873, 12.072], [8.918, 4.305, 6.171], [1.696, 2.875, 15.392], [3.664, 0.63, 23.319], [10.284, 7.628, 21.855], [6.15, 2.378, 21.555], [8.514, 5.852, 19.311], [6.148, 5.877, 21.562], [2.247, 0.822, 19.295], [5.717, 4.477, 15.749], [7.487, 4.05, 19.436], [2.17, 7.794, 19.527], [10.144, 0.63, 19.672], [0.899, 9.376, 21.563], [0.642, 2.3, 14.291], [0.896, 5.878, 21.568], [7.135, 4.455, 14.253], [9.087, 4.46, 13.453], [2.371, 2.379, 22.947], [6.053, 7.59, 18.054], [8.912, 4.127, 23.324], [8.873, 2.383, 21.36], [7.117, 5.86, 17.758], [10.405, 8.922, 17.867], [3.626, 2.385, 21.363], [4.729, 9.214, 17.958], [10.284, 4.128, 21.852], [3.458, 2.453, 19.265], [6.957, 2.3, 17.73], [0.544, 4.412, 17.915], [6.11, 0.402, 18.053], [6.149, 9.377, 21.56], [2.278, 9.604, 17.462], [9.939, 6.107, 17.833], [3.624, 9.376, 21.366], [3.662, 4.127, 23.322], [8.87, 5.877, 21.367], [2.37, 5.876, 22.952], [3.314, 9.508, 19.274], [7.473, 6.41, 14.35], [8.716, 9.402, 19.154], [2.37, 9.376, 22.95], [0.754, 0.364, 17.901], [8.912, 0.63, 23.314], [8.911, 7.628, 23.325], [7.619, 9.376, 22.948], [7.535, 7.643, 19.507], [10.287, 0.628, 21.847], [6.471, 4.126, 23.373], [3.621, 5.877, 21.365], [7.621, 2.379, 22.944], [3.661, 7.627, 23.32], [5.037, 0.628, 21.849], [6.474, 0.63, 23.373], [1.221, 4.126, 23.379], [3.332, 5.947, 19.316], [7.619, 5.876, 22.95], [9.588, 3.146, 17.413], [8.616, 2.339, 19.093], [1.224, 0.629, 23.373], [1.221, 7.63, 23.383], [6.471, 7.628, 23.376], [3.177, 3.237, 14.867], [7.6, 0.571, 19.507], [4.77, 0.697, 19.642], [5.033, 4.127, 21.848], [8.873, 9.374, 21.365], [4.76, 4.158, 19.713], [10.019, 7.523, 19.827], [0.899, 2.38, 21.56], [5.034, 7.626, 21.849], [7.257, 9.249, 17.71], [5.994, 4.142, 17.979], [5.429, 7.753, 15.897], [10.031, 4.171, 19.718], [0.694, 7.441, 18.448], [3.633, 9.379, 15.749], [4.538, 5.843, 17.745], [4.142, 9.236, 12.211], [5.425, 0.362, 16.227], [4.764, 7.472, 19.727], [7.418, 2.646, 14.932], [2.229, 4.043, 19.05], [6.307, 7.649, 14.4], [9.31, 0.558, 17.317], [5.148, 2.227, 15.309], [5.086, 7.015, 13.194], [2.71, 7.34, 15.145], [9.052, 0.438, 13.512], [0.751, 0.534, 12.89], [4.404, 2.734, 17.54], [3.445, 5.469, 15.834], [9.221, 1.75, 15.536], [0.938, 7.85, 13.946], [1.662, 9.816, 14.323], [4.026, 0.579, 14.111]]}, "run_times": ["melt and quench of 2 cells with the learned potential PET-MAD, 64 runs (165 atoms): 3,140 to 6,475 s each on 4 vCPUs (AMD EPYC, Intel Xeon).", "r²SCAN relaxation in VASP, 128 runs (165 atoms): 1,196 to 7,557 s each on 16 vCPUs (AMD EPYC, Intel Xeon).", "HSE06 single point in VASP, 4 runs (165 atoms): 1,632 to 2,377 s each on 16 vCPUs (AMD EPYC)."]}